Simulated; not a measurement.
{"formula": "La2GeS", "space_group": "I4_1/amd", "property": "band gap", "method": {"name": "HSE06, without phonons or spin–orbit coupling", "program": "dft", "known_error": "In our tests HSE06 closed several narrow gaps, of up to 0.3 eV, and an optical one of 0.75 eV. A zero can also be false where the real crystal has a lower symmetry."}, "notes": ["The calculation keeps the crystal's symmetry, so it could miss a gap that needs orbitals or charges to order, or atoms to pair."], "structure": {"origin_choice": 2, "cell": {"a": 6.062, "c": 12.199}, "sites": [["La", "8e", 0, 0.25, 0.1268], ["Ge", "4a", 0, 0.75, 0.125], ["S", "4b", 0, 0.25, 0.375]], "relaxed_in": "r²SCAN+rVV10", "starting_structure": "a calculated one from the Alexandria database"}, "values": {"band_gap_eV": 0.0}, "ground_state": {"method": "r²SCAN+rVV10", "program": "dft", "energy_above_hull_meV_per_atom": 0, "band_gap_eV": 0.0, "magnetic_order": "none"}, "notes_on_the_results": {"notes": ["The valence and conduction bands overlap, by at least 0.22 eV."]}, "run_times": {"this_property": ["HSE06 single point with band energies (8 atoms, 75 k-points, bands at 10 k-points): 2.9 min on 16 vCPUs (AMD EPYC)."]}}